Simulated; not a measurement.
{"formula": "RbFePuS3", "space_group": "P2_1/m", "property": "electric field gradients and quadrupole couplings", "method": {"name": "r²SCAN+rVV10", "program": "dft", "known_error": "In our tests on 74 crystals, none a known magnet or with a U, 83 quadrupole couplings lay typically 10% from the measured ones, but small ones can be far off, and in four salts with nearly degenerate d orbitals Fe's Mössbauer splittings were mostly 1.6 to 3 times too large."}, "notes": ["The gradients are for atoms at rest. Vzz is the tensor's principal value of largest size. A coupling is the size of eQVzz/h, for the isotope's tabulated quadrupole moment Q (Stone, IAEA, INDC(NDS)-0833, 2021). A site's number counts its element's sites in the structure's order.", "Spin–orbit coupling is left out, which can move the gradients at and beside Pu. In our tests it moved some heavy elements' by next to nothing, and Bi's in Bi₂Se₃ by over half.", "The gradients are those of the magnetic state, whose order, uneven filling of the orbitals or slight distortion can give a site a gradient or an asymmetry that the structure's symmetry forbids. Where it makes a site's atoms differ, the largest is given. An NQR line leaves out the hyperfine field of that order, which would split it.", "The remaining notes are on the crystal's structure and ground state.", "A partly filled 5f shell has several states in r²SCAN, and a calculation can end in one that is up to 0.1 eV per atom above the lowest, with another gap and another ranking of the magnetic orders.", "r²SCAN puts the filled 5f levels of plutonium too high and the empty ones too low, which can close a gap, and then makes its magnetic order unreliable.", "r²SCAN+rVV10 can give a metal moments that are too large, or that the real one lacks, and can choose the wrong order.", "r²SCAN puts the magnetic metals Cr, Fe and Co too low in energy beside many of their compounds, so this crystal's energy above the hull may be too high."], "caution": "Some of these results are doubtful; see the notes after them.", "values": {"sites": {"Rb": {"Vzz_1e21_V_per_m2": -2.99, "asymmetry": 0.43, "Vzz_axis": "at 37° to its shortest bond (to S)", "isotope": "87Rb", "quadrupole_coupling_size_MHz": 9.65, "highest_NQR_line_MHz": 4.97}, "Fe": {"Vzz_1e21_V_per_m2": -6.64, "asymmetry": 0.52}, "Pu": {"Vzz_1e21_V_per_m2": null}, "S1": {"Vzz_1e21_V_per_m2": 2.84, "asymmetry": 0.2, "isotope": "33S", "quadrupole_coupling_size_MHz": 4.77, "highest_NQR_line_MHz": 2.4}, "S2": {"Vzz_1e21_V_per_m2": 0.52, "asymmetry": 0.66, "isotope": "33S", "quadrupole_coupling_size_MHz": 0.877, "highest_NQR_line_MHz": 0.469}, "S3": {"Vzz_1e21_V_per_m2": -3.28, "asymmetry": 0.17, "isotope": "33S", "quadrupole_coupling_size_MHz": 5.51, "highest_NQR_line_MHz": 2.77}}}, "structure": {"cell": {"a": 9.122, "b": 3.982, "c": 9.297, "beta": 107.78}, "sites": [["Rb", "2e", 0.1988, 0.25, 0.2283], ["Fe", "2e", 0.0713, 0.25, 0.5884], ["Pu", "2e", 0.6666, 0.25, 0.1578], ["S", "2e", 0.1214, 0.25, 0.8446], ["S", "2e", 0.5422, 0.25, 0.8468], ["S", "2e", 0.8068, 0.25, 0.4731]], "relaxed_in": "r²SCAN+rVV10", "starting_structure": "a calculated one from the Alexandria database"}, "ground_state": {"method": "r²SCAN+rVV10", "program": "dft", "energy_above_hull_meV_per_atom": 37, "magnetic_order": "ferrimagnetic", "kind_of_order_is_decided_in_this_method": false}, "notes_on_the_results": {"notes": ["In 10²¹ V/m², Vzz comes out as +20.2 (asymmetry 0.51) at Pu. That isn't given as a value, since the f shell may be partly filled, and this calculation can't be relied on for which of its orbitals are filled.", "At Fe, S1, S2 and S3, a coarser mesh of k-points may change the gradient by up to a quarter, or by 0.04 × 10²¹ V/m² where it is small.", "The remaining notes are on the crystal's structure and ground state.", "The ground state's moments on plutonium are the spins alone, without the orbital moments that spin–orbit coupling brings. The real moments on plutonium, and their order, may be quite different, or they may vanish.", "The magnetic order is undecided, since the lowest states are too close to rank with confidence.", "The ground state's bands, in r²SCAN+rVV10, touch or overlap only slightly, and that functional can close a real gap.", "Spin–orbit coupling takes the ground state's density of states at the Fermi level from 0.12 to 0.15 per eV per atom."]}, "run_times": {"this_property": ["r²SCAN+rVV10 single point with electric field gradients, 2 runs (12 atoms, spin-polarised): 2.1 min (300 k-points) and 3.5 min (560 k-points) on 16 vCPUs (Intel Xeon)."]}}